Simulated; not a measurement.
{"formula": "K5AuAs2", "space_group": "P6_3/mmc", "property": "lattice thermal conductivity", "of": {"temperature_K": 300}, "method": {"name": "the phonons' Boltzmann equation by relaxation times, with three-phonon and isotope scattering, and wave-like tunnelling between branches, on forces from r²SCAN+rVV10", "program": "The DFT code and phono3py 4.13, with our own scripts for the force constants", "known_error": "In our tests near 300 K, some in PBEsol, crystals that were too anharmonic for this method or had imaginary modes came out at 0.3 to 4 times the measured value."}, "notes": ["An element's sites are numbered in the order in which the structure lists them.", "Wavevectors q are in the reciprocal axes of the conventional cell.", "The values leave out spin–orbit coupling."], "caution": "Some of these results are doubtful; see the notes after them.", "values": {"conductivity_W_per_m_K": null}, "structure": {"cell": {"a": 5.676, "c": 19.194}, "sites": [["K", "2c", "1/3", "2/3", 0.25], ["K", "4e", 0, 0, 0.1484], ["K", "4f", "1/3", "2/3", 0.0494], ["Au", "2d", "1/3", "2/3", 0.75], ["As", "4f", "1/3", "2/3", 0.6207]], "relaxed_in": "r²SCAN+rVV10", "starting_structure": "a measured one from the Crystallography Open Database"}, "ground_state": {"method": "r²SCAN+rVV10", "program": "dft", "energy_above_hull_meV_per_atom": 0, "magnetic_order": "none"}, "notes_on_the_results": {"notes": ["The conductivity isn't settled, since the fitted force constants give imaginary phonons, among them one of 10i cm⁻¹ at q = (4/13, 4/13, 0) (in the Brillouin zone of P6_3/mmc), with 63% of its kinetic energy on K (48% on K1), 25% on As and 12% on Au, so the crystal may be unstable at 0 K in this method, though the error from the fit or the k-points can be as large in a soft mode.", "With the imaginary modes simply left out, phono3py gives 0.64 W/(m K) at 300 K, as a mean over directions, with principal values from 0.54 to 0.69. That is by relaxation times and tunnelling, and without four-phonon scattering. It may be far off, and counts as no value. In our test in DFT, five real crystals with modes of up to 110i cm⁻¹ came out at 0.3 to 1.9 times their measured conductivities.", "Its harmonic spectrum, by frozen waves, leaves it unsettled whether any mode is imaginary. The lowest came out at 9i cm⁻¹ at Γ.", "The remaining notes are on the crystal's structure and ground state.", "At its size, the gap in r²SCAN+rVV10 is typically 20 to 40% too narrow, by our tests, and can be under half the real one."]}, "run_times": {"this_property": ["Drawing of randomly displaced supercells: 1 s on 4 vCPUs (AMD EPYC).", "r²SCAN+rVV10 single point, 58 runs: from 10 s (64 atoms, 3 k-points) to 52 s (80 atoms, 8 k-points) on 16 vCPUs (AMD EPYC), summing to 20 min.", "r²SCAN DFPT permittivity and Born charges with their ground state (16 atoms, 98 k-points, further k-points of its own for the field's response): 54 s on 16 vCPUs (AMD EPYC).", "phono3py, harmonic phonons, after a fit of force constants to given forces (16 atoms, 507 q-points): 28 s on 16 vCPUs (AMD EPYC).", "phono3py, phonon Boltzmann transport by relaxation times with three-phonon scattering, after a fit of force constants to given forces (16 atoms, 507 q-points): 87 s on 16 vCPUs (AMD EPYC).", "Together these used 6.1 vCPU-hours."]}}